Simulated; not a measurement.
{"formula": "HfF4", "space_group": "I4_1/amd", "property": "effective masses", "method": {"name": "r²SCAN without spin–orbit coupling or phonons, as the bare bands' conductivity masses, averaged over each edge's carriers at 300 K", "program": "The DFT code and BoltzTraP2 26.3.1"}, "notes": ["A carrier's mass is the harmonic mean over directions.", "The distance to the next band is the least at one k-point, among the states within 0.1 eV of the edge.", "Coordinates of k are in the reciprocal axes of the conventional cell.", "The remaining notes are on the crystal's structure and ground state.", "The gap of a halide in r²SCAN is typically 25 to 35% too narrow, by our tests."], "caution": "Some of these results are doubtful; see the notes after them.", "structure": {"origin_choice": 2, "cell": {"a": 6.492, "c": 5.646}, "sites": [["Hf", "4a", 0, 0.75, 0.125], ["F", "16h", 0, 0.0607, 0.1916]], "relaxed_in": "r²SCAN", "starting_structure": "a calculated one from the Open Quantum Materials Database"}, "values": {"electron_mass_mₑ": 10, "electron_masses_by_direction_mₑ": {"in the ab plane": 9.3, "along c": 12}, "electron_density_of_states_mass_mₑ": 15, "effective_density_of_conduction_states_at_300_K_per_cm3": 1.5e+21, "conduction_bottom_at": "near k = (0.14, 0.14, 0)", "distance_to_the_next_conduction_band_eV": 0.22, "hole_mass_mₑ": 3.1, "hole_masses_by_direction_mₑ": {"in the ab plane": 9.0, "along c": 1.3}, "hole_density_of_states_mass_mₑ": 4.2, "effective_density_of_valence_states_at_300_K_per_cm3": 2.2e+20, "valence_top_at": "Γ", "distance_to_the_next_valence_band_eV": 0.14}, "ground_state": {"method": "r²SCAN", "program": "dft", "energy_above_hull_meV_per_atom": 49, "magnetic_order": "none"}, "notes_on_the_results": {"notes": ["The conduction band comes within 0.02 eV of its bottom at Γ too.", "The remaining notes are on the crystal's structure and ground state.", "The crystal's relaxation began in space group I-42d with 10 atoms in the primitive cell, and ended within 0.03 Å of the higher symmetry of space group I4_1/amd.", "The crystal lies 49 meV per atom above another structure of this formula, one built by analogy with a form of ZrF₄, in space group P4_2/m.", "Another structure of this formula, a measured one (COD 1539700) in space group C2/c, lies 43 meV per atom below the crystal."], "on_the_method": {"known_error": "We have no test on bands as narrow as its electrons' and holes', whose masses depend strongly on the functional, and whose real carriers often hop as small polarons."}}, "run_times": {"this_property": ["r²SCAN single point with band energies, 3 runs (10 atoms, 72 k-points): from 6 s (bands at 59 k-points) to 9 s (bands at 75 k-points) on 4 vCPUs (AMD EPYC), summing to 21 s.", "r²SCAN single point with band energies, 3 runs (10 atoms, 72 k-points): from 7 s (bands at 210 k-points) to 11 s (bands at 320 k-points) on 16 vCPUs (AMD EPYC), summing to 29 s.", "BoltzTraP2, band interpolation and Boltzmann transport (10 atoms, 6 bands, 316 irreducible k-points): 8 s on 4 vCPUs (AMD EPYC).", "Together these used 9.7 vCPU-minutes."]}}